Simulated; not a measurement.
{"formula": "PdPt9Sn2", "space_group": "P4/mmm", "property": "plasma frequency and Fermi velocity", "method": {"name": "r²SCAN", "program": "The DFT code and BoltzTraP2 26.3.1", "known_error": "In our tests on 28 metals, its plasma frequencies missed the measured ones by 13% in the median and were mostly too high, most of all in the magnets Fe and FeSn, at 1.7 and 2.6 times the measured."}, "notes": ["BoltzTraP2 interpolated the bands from 702 irreducible k-points. The sums over the Fermi surface are at 300 K, without spin–orbit coupling. The plasma frequency is Drude's, unscreened. All electrons are taken to have one mean free path λ, which isn't calculated. Correlations that make electrons heavier are left out."], "structure": {"cell": {"a": 3.996, "c": 11.965}, "sites": [["Pd", "1a", 0, 0, 0], ["Pt", "1c", 0.5, 0.5, 0], ["Pt", "2e", 0, 0.5, 0.5], ["Pt", "2h", 0.5, 0.5, 0.3329], ["Pt", "4i", 0, 0.5, 0.1638], ["Sn", "2g", 0, 0, 0.3264]], "relaxed_in": "r²SCAN", "starting_structure": "a calculated one from the Alexandria database"}, "values": {"plasma_frequency_eV": 3.74, "rms_fermi_velocity_1e5_m_per_s": 2.92, "resistivity_times_mean_free_path_1e-16_ohm_m2": 11.5, "lowest_plasma_frequency_eV": 3.3, "highest_plasma_frequency_eV": 3.94, "resistivity_times_mean_free_path_along_best_axis_1e-16_ohm_m2": 10.8, "resistivity_times_mean_free_path_along_worst_axis_1e-16_ohm_m2": 13.1}, "ground_state": {"method": "r²SCAN", "program": "dft", "energy_above_hull_meV_per_atom": 36, "magnetic_order": "none"}, "notes_on_the_results": {"notes": ["The plasma frequency is 3.94 eV in the ab plane and 3.30 along c, with a root mean square of 3.74. On their own k-mesh, these sums have 1.00 states per eV and atom at the Fermi level.", "The resistivity times λ is 10.8 × 10⁻¹⁶ Ω m² in the ab plane and 13.1 along c, with a harmonic mean of 11.5."]}, "run_times": {"this_property": ["r²SCAN single point with band energies (12 atoms, 256 k-points, bands at 50 k-points): 17 s on 4 vCPUs (AMD EPYC).", "r²SCAN single point with band energies, 6 runs (12 atoms, 256 k-points): from 13 s (bands at 126 k-points) to 32 s (bands at 320 k-points) on 16 vCPUs (AMD EPYC), summing to 2.4 min.", "BoltzTraP2, band interpolation and Boltzmann transport, 4 runs (12 atoms, 11 bands): from 4 s (50 irreducible k-points) to 11 s (702 irreducible k-points) on 4 vCPUs (Intel Xeon), summing to 25 s.", "Together these used 42 vCPU-minutes."]}}